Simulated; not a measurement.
{"formula": "Sc6Os7Al16", "space_group": "Fm-3m", "property": "optical response and colour of a metal", "method": {"name": "r²SCAN", "program": "dft", "known_error": "In our tests on 21 metals, its reflectance near 633 nm missed the measured one by 4 percentage points in the median, but by 19 to 28 in copper, TiN and AuAl₂, and in an earlier test by 38 in VN."}, "notes": ["The spectrum is that of independent particles, without local fields or spin–orbit coupling. The free electrons' damping isn't calculated, but taken as 0.1 eV. The transitions between bands are smeared by 0.1 eV, and their lifetimes, which would smooth peaks and dips, are left out.", "A reflectance is a flat surface's at normal incidence, and the colour is that of its mirror reflection in daylight. They and ε are means over polarisations. The film is free-standing and has that mean ε, and the sunlight is AM1.5G. The sphere is far smaller than the wavelength, and a value for a range is a mean over photon energy.", "The lowest plasmon is taken as the first energy at which ε₁ rises through zero with an ε₂ under 2, or under 5 if that zero is sharp. The strongest peak of energy loss can lie far higher. Over 8 eV ε₁ often grazes zero, so the plasmon can be many eV wide, and another zero could have counted. Its energy hasn't been tested against measurement."], "values": {"unscreened_plasma_energy_of_free_electrons_eV": 2.55, "lowest_plasmon_eV": 19.15, "interband_onset_eV": null, "reflectance_percent": {"450 nm": 44, "550 nm": 50, "633 nm": 51, "650 nm": 51}, "permittivity_at_633_nm": {"ε1": -1.3, "ε2": 16}, "interband_ε2": {"0.5 eV": 41, "0.75 eV": 51, "1 eV": 38, "1.25 eV": 36, "1.5 eV": 28, "2 eV": 16, "3 eV": 9.5, "5 eV": 9.5}, "plasmonic_quality_−ε1/ε2_at_633_nm": 0.08, "colour_CIELAB": {"L*": 76, "a*": 1, "b*": 7, "C*": 7}, "sunlight_absorbed_by_an_opaque_piece_percent": 44, "daylight_through_a_10_nm_film_percent": 33, "absorption_of_a_small_sphere_in_water_um2_per_um3": {"400 to 700 nm": 21, "700 to 1350 nm": 5.2}, "mean_interband_ε2_from_800_to_2500_nm": 39}, "structure": {"cell": {"a": 12.341}, "sites": [["Sc", "24e", 0.2856, 0, 0], ["Os", "4a", 0, 0, 0], ["Os", "24d", 0, 0.25, 0.25], ["Al", "32f", 0.1211, 0.1211, 0.1211], ["Al", "32f", 0.3366, 0.3366, 0.3366]], "relaxed_in": "r²SCAN", "starting_structure": "a calculated one from the Materials Project"}, "ground_state": {"method": "r²SCAN", "program": "dft", "energy_above_hull_meV_per_atom": 3, "magnetic_order": "none"}, "notes_on_the_results": {"notes": ["The mean ε₁ first rises through zero at 0.56 eV, but with an ε₂ of 41 that is too damped to count as a plasmon. The lowest zero that is sharp, or has little loss, is the plasmon at 19.15 eV.", "Up to 8 eV, the mean ε₂ of the transitions between bands has a local peak of 10 at 6.6 eV. It is already over 1 at 0.3 eV, the lowest energy that is looked at, so no onset is given. A clear window, in which it stays under 1 just above the plasmon, is looked for only where the plasmon lies under 5 eV.", "Between 0.5 and 5 eV, a small sphere of it in water absorbs with its most prominent peak at 3.37 eV, where its cross-section for each volume is 35 μm² per μm³ and ε is 1.0 + 7.4i. By 5 eV that cross-section has risen further, to 43. The sphere's plasmon needs ε₁ near −3.5 and a small ε₂.", "The remaining notes are on the crystal's structure and ground state.", "Spin–orbit coupling takes the ground state's density of states at the Fermi level from 0.44 to 0.55 per eV per atom."]}, "run_times": {"this_property": ["r²SCAN single point with independent-particle optics (29 atoms, 5×5×5 k-mesh, 205 empty bands, k·p interpolation between the k-points): 28 min on 4 vCPUs (AMD EPYC)."]}}